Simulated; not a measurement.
{"formula": "Bi6Ti3MoO18", "space_group": "P1", "property": "electric field gradients and quadrupole couplings", "method": {"name": "r²SCAN", "program": "dft", "known_error": "In our tests on 74 crystals, 83 quadrupole couplings of various elements lay typically 10% from the measured ones, and within 25% four times in five, though small ones can be far off."}, "notes": ["The gradients are for atoms at rest. Vzz is the tensor's principal value of largest size. A coupling is the size of eQVzz/h, for the isotope's tabulated quadrupole moment Q (Stone, IAEA, INDC(NDS)-0833, 2021, and for Bi arXiv:2503.19488). A site's number counts its element's sites in the structure's order. The gradients are calculated with harder PAW data than usual, which can change the gradients at elements other than Bi by about a tenth.", "Spin–orbit coupling is left out, which can move the gradients at and beside Bi. In our tests it moved some heavy elements' by next to nothing, and Bi's in Bi₂Se₃ by over half."], "caution": "Some of these results are doubtful; see the notes after them.", "structure": {"cell": {"a": 5.38, "b": 5.434, "c": 12.857, "alpha": 90.22, "beta": 101.76, "gamma": 89.95}, "sites": [["Bi", "1a", 0, 0, 0], ["Bi", "1a", 0.0545, 0.4996, 0.2022], ["Bi", "1a", 0.2609, 0.5013, 0.5866], ["Bi", "1a", 0.4579, 0.5191, -0.0007], ["Bi", "1a", 0.5963, 0.0157, 0.2058], ["Bi", "1a", 0.7419, 0.0021, 0.591], ["Ti", "1a", 0.1697, 0.9506, 0.4245], ["Ti", "1a", 0.3489, 0.9668, 0.775], ["Ti", "1a", 0.6781, 0.4482, 0.4249], ["Mo", "1a", 0.8446, 0.455, 0.7784], ["O", "1a", 0.0402, 0.697, 0.7415], ["O", "1a", 0.0539, 0.9522, 0.2866], ["O", "1a", 0.1076, 0.2085, 0.7429], ["O", "1a", 0.2596, 0.7307, 0.1021], ["O", "1a", 0.2782, 0.2347, 0.1023], ["O", "1a", 0.3381, 0.9033, 0.6142], ["O", "1a", 0.3534, 0.9151, 0.917], ["O", "1a", 0.3848, 0.6358, 0.4396], ["O", "1a", 0.4783, 0.1362, 0.4416], ["O", "1a", 0.5641, 0.6299, 0.7829], ["O", "1a", 0.6479, 0.1406, 0.7822], ["O", "1a", 0.6567, 0.4332, 0.2865], ["O", "1a", 0.6953, 0.4066, 0.6119], ["O", "1a", 0.7635, 0.7346, 0.1023], ["O", "1a", 0.7818, 0.2368, 0.1035], ["O", "1a", 0.9192, 0.709, 0.4693], ["O", "1a", 0.9738, 0.21, 0.4705], ["O", "1a", 0.9813, 0.438, 0.918]], "relaxed_in": "r²SCAN", "starting_structure": "a guess, made by putting other elements into another crystal's structure, and relaxing or resizing it with learned potentials"}, "values": {"sites": {"Bi1": {"Vzz_1e21_V_per_m2": -40.0, "asymmetry": 0.47, "Vzz_axis": "at 21° to its shortest bond (to O)", "isotope": "209Bi", "quadrupole_coupling_size_MHz": 409, "highest_NQR_line_MHz": 66.9}, "Bi2": {"Vzz_1e21_V_per_m2": -35.7, "asymmetry": 0.49, "Vzz_axis": "at 33° to its shortest bond (to O)", "isotope": "209Bi", "quadrupole_coupling_size_MHz": 365, "highest_NQR_line_MHz": 59.6}, "Bi3": {"Vzz_1e21_V_per_m2": -31.3, "asymmetry": 0.23, "Vzz_axis": "at 35° to its shortest bond (to O)", "isotope": "209Bi", "quadrupole_coupling_size_MHz": 319, "highest_NQR_line_MHz": 53.0}, "Bi4": {"Vzz_1e21_V_per_m2": -42.9, "asymmetry": 0.18, "Vzz_axis": "at 24° to its shortest bond (to O)", "isotope": "209Bi", "quadrupole_coupling_size_MHz": 437, "highest_NQR_line_MHz": 72.7}, "Bi5": {"Vzz_1e21_V_per_m2": -45.1, "asymmetry": 0.38, "Vzz_axis": "at 14° to its shortest bond (to O)", "isotope": "209Bi", "quadrupole_coupling_size_MHz": 460, "highest_NQR_line_MHz": 75.8}, "Bi6": {"Vzz_1e21_V_per_m2": -29.3, "asymmetry": 0.59, "Vzz_axis": "at 35° to its shortest bond (to O)", "isotope": "209Bi", "quadrupole_coupling_size_MHz": 299, "highest_NQR_line_MHz": 48.3}, "Ti1": {"Vzz_1e21_V_per_m2": 1.8, "asymmetry": 0.56, "isotope": "49Ti", "quadrupole_coupling_size_MHz": 10.8, "highest_NQR_line_MHz": 2.23}, "Ti2": {"Vzz_1e21_V_per_m2": 4.27, "asymmetry": 0.98, "isotope": "49Ti", "quadrupole_coupling_size_MHz": 25.5, "highest_NQR_line_MHz": 4.9}, "Ti3": {"Vzz_1e21_V_per_m2": 2.46, "asymmetry": 0.36, "isotope": "49Ti", "quadrupole_coupling_size_MHz": 14.7, "highest_NQR_line_MHz": 3.11}, "Mo": {"Vzz_1e21_V_per_m2": 5.64, "asymmetry": 0.63, "isotope": "95Mo", "quadrupole_coupling_size_MHz": 3.0, "highest_NQR_line_MHz": 0.843}, "O1": {"Vzz_1e21_V_per_m2": 2.37, "asymmetry": 0.44, "isotope": "17O", "quadrupole_coupling_size_MHz": 1.47, "highest_NQR_line_MHz": 0.425}, "O2": {"Vzz_1e21_V_per_m2": -2.35, "asymmetry": 0.37, "isotope": "17O", "quadrupole_coupling_size_MHz": 1.45, "highest_NQR_line_MHz": 0.425}, "O3": {"Vzz_1e21_V_per_m2": 2.67, "asymmetry": 0.52, "isotope": "17O", "quadrupole_coupling_size_MHz": 1.65, "highest_NQR_line_MHz": 0.473}, "O4": {"Vzz_1e21_V_per_m2": -3.51, "asymmetry": 0.49, "isotope": "17O", "quadrupole_coupling_size_MHz": 2.17, "highest_NQR_line_MHz": 0.625}, "O5": {"Vzz_1e21_V_per_m2": 2.85, "asymmetry": 0.57, "isotope": "17O", "quadrupole_coupling_size_MHz": 1.76, "highest_NQR_line_MHz": 0.501}, "O6": {"Vzz_1e21_V_per_m2": 2.97, "asymmetry": 0.66, "isotope": "17O", "quadrupole_coupling_size_MHz": 1.84, "highest_NQR_line_MHz": 0.515}, "O7": {"Vzz_1e21_V_per_m2": -2.1, "asymmetry": 0.94, "isotope": "17O", "quadrupole_coupling_size_MHz": 1.3, "highest_NQR_line_MHz": 0.346}, "O8": {"Vzz_1e21_V_per_m2": -3.73, "asymmetry": 0.42, "isotope": "17O", "quadrupole_coupling_size_MHz": 2.31, "highest_NQR_line_MHz": 0.67}, "O9": {"Vzz_1e21_V_per_m2": -3.42, "asymmetry": 0.33, "isotope": "17O", "quadrupole_coupling_size_MHz": 2.12, "highest_NQR_line_MHz": 0.623}, "O10": {"Vzz_1e21_V_per_m2": 2.06, "asymmetry": 0.92, "isotope": "17O", "quadrupole_coupling_size_MHz": 1.27, "highest_NQR_line_MHz": 0.341}, "O11": {"Vzz_1e21_V_per_m2": 3.08, "asymmetry": 0.68, "isotope": "17O", "quadrupole_coupling_size_MHz": 1.91, "highest_NQR_line_MHz": 0.533}, "O12": {"Vzz_1e21_V_per_m2": -2.41, "asymmetry": 0.62, "isotope": "17O", "quadrupole_coupling_size_MHz": 1.49, "highest_NQR_line_MHz": 0.421}, "O13": {"Vzz_1e21_V_per_m2": -2.98, "asymmetry": 0.51, "isotope": "17O", "quadrupole_coupling_size_MHz": 1.85, "highest_NQR_line_MHz": 0.53}, "O14": {"Vzz_1e21_V_per_m2": -3.12, "asymmetry": 0.74, "isotope": "17O", "quadrupole_coupling_size_MHz": 1.93, "highest_NQR_line_MHz": 0.533}, "O15": {"Vzz_1e21_V_per_m2": -3.77, "asymmetry": 0.76, "isotope": "17O", "quadrupole_coupling_size_MHz": 2.33, "highest_NQR_line_MHz": 0.642}, "O16": {"Vzz_1e21_V_per_m2": -1.87, "asymmetry": 0.34, "isotope": "17O", "quadrupole_coupling_size_MHz": 1.16, "highest_NQR_line_MHz": 0.339}, "O17": {"Vzz_1e21_V_per_m2": -1.61, "asymmetry": 0.64, "isotope": "17O", "quadrupole_coupling_size_MHz": 0.995, "highest_NQR_line_MHz": 0.279}, "O18": {"Vzz_1e21_V_per_m2": 1.55, "asymmetry": 0.75, "isotope": "17O", "quadrupole_coupling_size_MHz": 0.959, "highest_NQR_line_MHz": 0.265}}}, "ground_state": {"method": "r²SCAN", "program": "dft", "energy_above_hull_meV_per_atom": 5, "magnetic_order": "none"}, "notes_on_the_results": {"notes": ["By Löwdin's projections, Bi1's p orbital along the axis of Vzz holds 0.61 electrons, and the two across it 0.51 each on average; Bi4's p orbital along the axis of Vzz holds 0.61 electrons, and the two across it 0.51 each on average; Bi5's p orbital along the axis of Vzz holds 0.62 electrons, and the two across it 0.50 each on average. These counts move charge from anions to cations, so they compare only between sites with like neighbours, and to about 0.03 electron. In our tests an imbalance of under 0.2 electron followed the gradient poorly.", "Where the asymmetry is near 1, Vzz's sign and axis say little.", "The remaining notes are on the crystal's structure and ground state.", "Without spin–orbit coupling, a wide gap in r²SCAN of an oxide of Bi is typically within about 10% of the measured edge of absorption."]}, "run_times": {"this_property": ["r²SCAN single point with electric field gradients (28 atoms, 112 k-points, 800 eV cutoff): 90 s on 16 vCPUs (AMD EPYC).", "r²SCAN single point (28 atoms, 112 k-points): 40 s on 16 vCPUs (AMD EPYC).", "Together these used 35 vCPU-minutes."]}}